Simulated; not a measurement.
{"formula": "RbLi2(OH)3", "space_group": "P2_1/m", "property": "spin–orbit splittings at the band edges", "method": {"name": "r²SCAN with spin–orbit coupling", "program": "dft", "known_error": "In our tests on 11 semiconductors with no atom heavier than tellurium, r²SCAN's split-off energies were typically 5% under the measured ones (in Carrier and Wei, arXiv:cond-mat/0403409), while its gaps are usually too narrow, and its spin splittings have had only one test against measurement (Sakano et al., arXiv:1205.3005)."}, "notes": ["The bands, and so the gap, were made self-consistent with spin–orbit coupling, with no atom moved.", "The crystal has an inversion, which with time reversal keeps every level twofold, so no band's spins are split.", "The remaining notes are on the crystal's structure and ground state.", "The gap in r²SCAN is typically 20 to 30% too narrow, by our tests."], "values": {"r²SCAN_gap_without_the_coupling_eV": 5.34, "r²SCAN_gap_with_the_coupling_eV": 5.34, "valence_top_at": "Γ", "conduction_bottom_at": "Γ", "valence_spin_splitting_meV": 0, "valence_spin_splitting_coefficient_α_eV_Å": 0, "conduction_spin_splitting_meV": 0, "conduction_spin_splitting_coefficient_α_eV_Å": 0}, "structure": {"cell": {"a": 5.885, "b": 5.179, "c": 6.115, "beta": 103.21}, "sites": [["Rb", "2e", 0.1582, 0.25, 0.2776], ["Li", "4f", 0.3486, 0.0042, 0.8163], ["O", "2e", 0.099, 0.25, 0.7961], ["O", "2e", 0.6106, 0.25, 0.923], ["O", "2e", 0.6824, 0.25, 0.4149], ["H", "2e", 0.6198, 0.25, 0.547], ["H", "2e", 0.7636, 0.25, 0.8896], ["H", "2e", 0.9788, 0.25, 0.6581]], "relaxed_in": "r²SCAN", "starting_structure": "a guess, made by putting other elements into another crystal's structure, and relaxing or resizing it with learned potentials"}, "ground_state": {"method": "r²SCAN", "program": "dft", "energy_above_hull_meV_per_atom": 0, "magnetic_order": "none"}, "notes_on_the_results": {"notes": ["Without the coupling, neither edge is a threefold level that lies clear of the other bands, so no split-off energy is given."]}, "run_times": {"this_property": ["r²SCAN+SOC single point with band energies (18 atoms, 54 k-points, with a search for the band edges over many further k-points): 11 s on 16 vCPUs (Intel Xeon)."]}}